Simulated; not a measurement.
{"formula": "Mg2Hg2RuO6", "space_group": "C2/m", "property": "electric field gradients and quadrupole couplings", "method": {"name": "r²SCAN", "program": "dft", "known_error": "These runs use the DFT code's usual PAW data, as the ground state did."}, "notes": ["The gradients are for atoms at rest. Vzz is the tensor's principal value of largest size. A coupling is the size of eQVzz/h, for the isotope's tabulated quadrupole moment Q (Stone, IAEA, INDC(NDS)-0833, 2021). A site's number counts its element's sites in the structure's order.", "Spin–orbit coupling is left out, which can move the gradients at and beside Hg. In our tests it moved some heavy elements' by next to nothing, and Bi's in Bi₂Se₃ by over half.", "We haven't compared a gradient at Hg with measurement, so the known error doesn't cover it.", "The gradients are those of the magnetic state, whose order, uneven filling of the orbitals or slight distortion can give a site a gradient or an asymmetry that the structure's symmetry forbids. Where it makes a site's atoms differ, the largest is given. An NQR line leaves out the hyperfine field of that order, which would split it.", "The gradient at Ru depends on how its open d shell is filled, which spin–orbit coupling, left out here, can change. In our tests on four salts of Fe with nearly degenerate d orbitals, the splittings were mostly 1.6 to 3 times too large.", "The remaining notes are on the crystal's structure and ground state.", "The magnetic orders were compared without spin–orbit coupling, which is strong on Ru, and can change which is lowest.", "r²SCAN can choose the wrong magnetic order, or give one to a crystal that really has none."], "caution": "The crystal's structure or ground state is in some doubt; see the notes after the results.", "values": {"sites": {"Mg": {"Vzz_1e21_V_per_m2": 1.1, "asymmetry": 0.47, "isotope": "25Mg", "quadrupole_coupling_size_MHz": 5.3, "highest_NQR_line_MHz": 1.53}, "Hg": {"Vzz_1e21_V_per_m2": -68.9, "asymmetry": 0.09, "Vzz_axis": "towards a neighbouring O", "isotope": "201Hg", "quadrupole_coupling_size_MHz": 644, "highest_NQR_line_MHz": 323}, "Ru": {"Vzz_1e21_V_per_m2": -3.4, "asymmetry": 0.31, "isotope": "101Ru", "quadrupole_coupling_size_MHz": 37.8, "highest_NQR_line_MHz": 11.1}, "O1": {"Vzz_1e21_V_per_m2": 2.97, "asymmetry": 0.16, "isotope": "17O", "quadrupole_coupling_size_MHz": 1.84, "highest_NQR_line_MHz": 0.549}, "O2": {"Vzz_1e21_V_per_m2": 11.1, "asymmetry": 0.78, "isotope": "17O", "quadrupole_coupling_size_MHz": 6.84, "highest_NQR_line_MHz": 1.88}}}, "structure": {"cell": {"a": 5.327, "b": 9.326, "c": 6.071, "beta": 97.95}, "sites": [["Mg", "4g", 0, 0.341, 0], ["Hg", "4h", 0, 0.1634, 0.5], ["Ru", "2a", 0, 0, 0], ["O", "4i", 0.3328, 0, 0.1652], ["O", "8j", 0.1294, 0.1667, 0.8252]], "relaxed_in": "r²SCAN", "starting_structure": "a calculated one from the Alexandria database"}, "ground_state": {"method": "r²SCAN", "program": "dft", "energy_above_hull_meV_per_atom": 44, "magnetic_order": "antiferromagnetic"}, "notes_on_the_results": {"notes": ["The remaining notes are on the crystal's structure and ground state.", "Without a U, the gap in r²SCAN of a compound with moments on an open d shell can be several times too narrow."]}, "run_times": {"this_property": ["r²SCAN single point with electric field gradients (22 atoms, 144 k-points, spin-polarised): 35 s on 16 vCPUs (Intel Xeon)."]}}